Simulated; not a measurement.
{"formula": "YbRe2O8", "space_group": "P-3m1", "property": "a calculation that gave no result", "of": {"calculation": "an absorption spectrum with spin–orbit coupling", "settings": {"gap": "HSE06", "wavelength": 589, "thickness": 500}}, "method": {"name": "an absorption spectrum with spin–orbit coupling, for the crystal as relaxed in r²SCAN+rVV10", "program": "dft"}, "notes": ["The remaining notes are on the crystal's structure and ground state.", "r²SCAN binds trivalent Yb too weakly, by about 0.6 eV for each Yb atom beyond its usual error, and divalent YbCl₂ by 0.4, in our tests against measurement. It also puts Yb's filled 4f levels too high, which narrows the gap of a compound of divalent Yb or closes it.", "The ground state's two gaps alone don't show whether spin–orbit coupling has inverted the bands.", "With spin–orbit coupling a gap in r²SCAN+rVV10 is usually too narrow, unless the bands are inverted, so it needn't be nearer the real one than the gap without."], "caution": "The crystal's structure or ground state is in some doubt; see the notes after the results.", "structure": {"cell": {"a": 6.244, "c": 4.91}, "sites": [["Yb", "1a", 0, 0, 0], ["Re", "2d", "1/3", "2/3", 0.3462], ["O", "2d", "1/3", "2/3", 0.695], ["O", "6i", 0.1795, 0.8205, 0.2403]], "relaxed_in": "r²SCAN+rVV10", "starting_structure": "a calculated one from the Open Quantum Materials Database"}, "ground_state": {"method": "r²SCAN+rVV10", "program": "dft", "energy_above_hull_meV_per_atom": 16, "magnetic_order": "none"}, "notes_on_the_results": {"notes": ["With spin–orbit coupling r²SCAN's bands have no gap, against 0.24 eV without it, and a metal's spectrum with the coupling hasn't been set up here.", "The remaining notes are on the crystal's structure and ground state.", "The crystal's relaxation began in space group P-3 with 11 atoms in the primitive cell, and ended within 0.03 Å of the higher symmetry of space group P-3m1.", "In r²SCAN+rVV10, a gap as narrow as this crystal's is often half the real one, or less."]}, "run_times": {"this_calculation": ["r²SCAN single point, 2 runs (11 atoms): 8 s (80 k-points) and 11 s (252 k-points) on 4 vCPUs (AMD EPYC).", "r²SCAN single point with band energies (11 atoms, 175 k-points, bands at 117 k-points): 8 s on 16 vCPUs (AMD EPYC).", "r²SCAN single point with band energies, 2 runs (11 atoms, 175 k-points): 11 s (bands at 6 k-points) and 15 s (bands at 40 k-points) on 4 vCPUs (AMD EPYC).", "r²SCAN+SOC single point with band energies (11 atoms, 150 k-points, with a search for the band edges over many further k-points): 10 s on 16 vCPUs (AMD EPYC).", "Together these used 7.8 vCPU-minutes."]}}